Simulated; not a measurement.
{"formula": "La5AgAl2", "space_group": "I4/mcm", "property": "magnetic moments under pressure", "method": {"name": "r²SCAN, from cells of slightly less and more volume with the shape and atoms relaxed, at 0 K", "program": "dft", "known_error": "In our tests of r²SCAN on three strongly magnetic metals, the net moment's fall with pressure was within 12% of the measured one in two of them, but three times too small in YFe₂, and in 29 crystals whose d ln m/d ln V was 1 or more, another meta-GGA found no magnetic order in half, and typically differed by a factor of two in the rest."}, "caution": "Some of these results are doubtful; see the notes after them.", "structure": {"cell": {"a": 8.012, "c": 15.596}, "sites": [["La", "4c", 0, 0, 0], ["La", "16l", 0.174, 0.674, 0.1489], ["Ag", "4a", 0, 0, 0.25], ["Al", "8h", 0.3851, 0.8851, 0]], "relaxed_in": "r²SCAN", "starting_structure": "a calculated one from the Alexandria database"}, "values": {"log_moment_slope_with_log_volume": -1.89, "hydrostatic_bulk_modulus_GPa": 37.1}, "ground_state": {"method": "r²SCAN", "program": "dft", "energy_above_hull_meV_per_atom": 65, "magnetic_order": "ferromagnetic", "kind_of_order_is_decided_in_this_method": false}, "notes_on_the_results": {"notes": ["With 2% less and more volume (steps of 0.02 in ln V), and the shape and atoms relaxed, in the same magnetic order, the pressure changes by +0.76 and −0.72 GPa, which is a bulk modulus of 37.1 GPa. Each 1% of volume changes a by 0.17% and c by 0.65%.", "The integral of the spin density's size, which is 0.19 μB per atom, changes by +4.40% when squeezed and by −3.15% when stretched, so d ln m/d ln V is −1.89. The net moment changes by +0.041 and −0.019 μB per formula unit.", "Its elastic constants give a hydrostatic bulk modulus of 34.6 GPa instead, so the modulus and any slopes are rough.", "The remaining notes are on the crystal's structure and ground state.", "Started from a learned potential's guess instead, DFT relaxes the crystal into another form, with space group I4/mcm and 29.91 Å³ per atom, which is 50 meV per atom lower, and which the energy above the hull doesn't count.", "The magnetic order is undecided, since a rougher run with opposed spins, which are slight within the atomic spheres, ended near or below parallel spins and wasn't followed up. DFT often gives a metal weak moments that the real one lacks, so this one's may not be real."]}, "run_times": {"this_property": ["r²SCAN relaxation in a fixed cell, 7 runs (16 atoms, 200 k-points, spin-polarised): from 64 s (2 steps) to 2.5 min (4 steps) on 16 vCPUs (AMD EPYC), summing to 10 min."]}}